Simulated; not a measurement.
{"material": "amorphous Sb₅₀Te₅₀", "family": "infrared chalcogenide glasses", "design": {"base": "Te", "second": "Sb", "second_percent": 50, "third": null, "third_percent": 0, "fourth": null, "fourth_percent": 0}, "nominal_atomic_percent": {"Sb": 50.0, "Te": 50.0}, "method": "One cell of this glass, which learned potentials quenched from the melt and DFT then relaxed. One cell's values scatter about the glass's. The melts were cooled under a load, which was chosen to bring six trial glasses near their measured densities. So fast a quench leaves more disorder than a real glass has, and the composition may really crystallise or unmix. The cells were relaxed in r²SCAN+rVV10 at one k-point, without spin, first by VASP and then more tightly by our DFT code, which moved this cell's atoms by up to 0.10 Å. The density, the neighbours, the spectrum and HSE06's levels are our DFT code's, of the cells as it left them. The moduli, the formation energy and any dielectric constant are VASP's, of the cells as VASP had left them. A cell counts as relaxed if no force is over 0.15 eV/Å. A learned potential proposes how the ions follow a strain or a field, and directions in which it slides are pinned. That can leave one cell's modulus a fifth too high. The moduli are Voigt's averages, an upper bound. Neighbours are counted within 0.4 Å of the sum of their covalent radii but not across four-membered rings, and their means are over the atoms. The mean bond length averages each kind of bond's median. The formation energy is from the elements' crystals and molecules, whose runs had their own cutoff and k-meshes, with no correction. The electrons' responses are plain r²SCAN's. The spectrum is our DFT code's, of independent electrons on a 2×2×2 mesh, with the empty bands raised by HSE06's shift. Tauc's line is fitted where α is 100,000 to 400,000 per cm. The index is at 1550 nm, from that spectrum alone. The index leaves out the defects' absorption, below the Tauc gap or under 0.25 eV in r²SCAN. A nearly gapless cell's index can be a fifth from the others'. In plain r²SCAN this cell's gap is 0.69 eV at Γ, but 0.41 eV on the spectrum's mesh, so a gap at Γ overstates its band gap.", "check_against_measurements": {"summary": "Against measurements on chalcogenide films and glasses, this method's mean error, and its root-mean-square error in a change, were: density 3% low and 4% (32 cases, and 1 with no value); Young's modulus 14% low and 20% (32 cases); index 7% high and 11% (18 cases); dielectric constant κ 4% high and 24% (8 cases, and 2 with no value); Tauc gap 22% low and 29% (27 cases). Over amorphous materials of all sorts, they were 1% high and 2% for 50 bond lengths, and 1% high and 13% for 53 coordination numbers. Between like materials the Tauc gap did no better than predicting no change. There were too few cases to judge dielectric constant κ. No formation energy or thermal conductivity was compared. The check didn't have our DFT code's relaxation, spectra and levels, so the errors with those are untested.", "properties": {"density": {"bar": "met", "least_change_taken_as_resolved": "10%"}, "Young's modulus": {"bar": "missed, with an error in a change of 20%, against a bar of 13% and 44% for predicting no change", "least_change_taken_as_resolved": "22%"}, "refractive index": {"bar": "missed, with an error in a change of 11%, against a bar of 3.5% and 22% for predicting no change", "least_change_taken_as_resolved": "13%"}, "mean bond length": {"bar": "missed, with an error in a change of 2.7% among films, against a bar of 2% and 22% for predicting no change", "least_change_taken_as_resolved": "4%"}, "mean coordination number": {"bar": "missed, with an error in a change of 13% (15% among films), against a bar of 10% and 69% for predicting no change", "least_change_taken_as_resolved": "17%"}}, "failed": {"Tauc gap, between like materials": "an error in a change of 29%, against a bar of 9% and 24% for predicting no change"}}, "atoms_in_the_cell": {"Sb": 50, "Te": 50}, "density_g_per_cm3": 5.888, "youngs_modulus_gpa": null, "mean_coordination": 2.64, "mean_bond_length_angstrom": 2.884, "formation_energy_ev_per_atom": 0.028, "refractive_index": 5.124, "tauc_gap_ev": 0.586, "bulk_modulus_gpa": null, "shear_modulus_gpa": null, "hse06_gap_between_levels_at_gamma_ev": 0.911, "failures": ["It gave no response to a field. The electrons didn't reach self-consistency."], "structure_from_the_learned_potential": {"cubic_cell_side_angstrom": 14.995, "positions_angstrom": {"Sb": [[12.926, 11.781, 6.518], [5.993, 13.036, 3.761], [5.042, 4.058, 13.344], [6.451, 2.393, 3.265], [9.412, 13.463, 8.432], [13.86, 1.982, 10.446], [6.413, 8.801, 3.107], [2.513, 6.623, 11.867], [6.387, 11.405, 6.142], [0.992, 9.359, 14.523], [5.549, 6.15, 6.601], [7.304, 10.963, 10.498], [9.564, 8.796, 6.235], [14.787, 4.664, 14.078], [11.136, 1.958, 2.455], [3.236, 13.055, 4.527], [14.292, 9.538, 3.498], [4.763, 9.505, 9.947], [6.222, 14.064, 7.502], [0.246, 4.571, 11.176], [12.783, 6.974, 7.498], [13.381, 4.289, 4.83], [3.441, 10.838, 13.425], [1.742, 6.206, 6.674], [12.33, 14.849, 13.454], [4.08, 13.038, 9.368], [9.276, 1.98, 0.253], [0.011, 13.02, 2.014], [0.418, 10.462, 6.062], [10.075, 5.765, 3.059], [7.352, 3.963, 7.578], [0.39, 8.618, 11.756], [4.075, 0.401, 11.554], [11.946, 10.503, 0.195], [7.817, 10.898, 0.149], [8.573, 2.744, 5.16], [11.122, 3.782, 9.334], [2.367, 4.737, 3.056], [12.428, 6.995, 13.228], [9.713, 7.736, 0.901], [2.794, 2.961, 11.872], [3.034, 3.145, 8.97], [11.931, 14.844, 8.887], [9.1, 3.462, 11.407], [8.989, 7.177, 9.995], [0.037, 1.175, 6.432], [8.442, 8.881, 12.267], [3.836, 2.944, 0.737], [8.976, 14.111, 12.613], [4.759, 0.162, 0.456]], "Te": [[11.431, 9.378, 8.292], [13.917, 12.781, 8.906], [2.047, 10.867, 10.944], [6.502, 12.634, 12.689], [7.174, 8.483, 8.239], [5.336, 11.462, 1.44], [7.862, 0.216, 1.978], [9.4, 11.696, 5.969], [14.257, 11.795, 14.091], [1.748, 10.785, 2.455], [4.836, 8.298, 12.602], [12.722, 6.061, 10.332], [13.23, 0.621, 1.051], [1.231, 2.273, 14.804], [0.123, 2.289, 3.817], [14.732, 14.731, 11.918], [13.232, 7.996, 0.857], [11.792, 7.805, 4.561], [0.141, 6.369, 4.039], [3.752, 4.051, 5.428], [3.575, 6.071, 9.045], [7.011, 5.236, 10.512], [8.684, 0.005, 5.748], [10.626, 12.514, 11.024], [2.048, 0.023, 9.329], [3.509, 11.247, 7.269], [2.035, 6.309, 14.819], [12.378, 4.444, 1.845], [12.477, 11.672, 2.882], [3.502, 8.413, 5.365], [7.397, 6.434, 4.439], [8.987, 10.173, 2.777], [12.072, 2.572, 12.592], [0.313, 8.357, 8.09], [6.856, 7.614, 0.595], [2.745, 14.076, 13.705], [9.967, 5.687, 13.786], [9.775, 13.061, 0.152], [11.311, 9.455, 12.208], [7.814, 4.134, 1.351], [10.085, 5.359, 7.219], [5.626, 2.057, 8.961], [3.505, 7.398, 2.777], [2.514, 14.923, 2.452], [14.73, 4.085, 7.534], [9.005, 1.522, 9.296], [6.445, 1.605, 13.153], [14.976, 13.457, 5.025], [4.363, 0.361, 5.802], [12.204, 1.042, 6.309]]}}, "structure_relaxed_by_dft": {"cubic_cell_side_angstrom": 15.206, "positions_angstrom": {"Sb": [[13.089, 11.515, 6.89], [6.241, 13.165, 3.659], [4.795, 4.2, 13.651], [6.489, 1.941, 3.267], [10.138, 13.633, 8.674], [14.082, 2.167, 10.772], [6.363, 8.874, 2.813], [2.178, 7.308, 11.85], [6.719, 11.323, 5.832], [0.991, 10.072, 14.544], [5.69, 5.974, 6.835], [7.526, 11.096, 10.484], [9.707, 8.542, 6.272], [15.099, 4.829, 14.288], [11.275, 2.17, 2.344], [3.53, 13.225, 4.677], [14.741, 9.723, 3.531], [4.836, 9.946, 10.064], [6.929, 13.824, 7.362], [0.414, 4.576, 11.447], [13.049, 6.794, 7.76], [13.321, 4.502, 4.454], [3.443, 11.546, 13.652], [1.885, 6.153, 7.022], [12.34, 0.034, 13.645], [3.992, 13.869, 8.992], [9.33, 2.138, 0.239], [0.117, 13.382, 2.551], [0.487, 10.557, 6.181], [9.919, 5.904, 3.04], [7.459, 3.704, 7.788], [0.044, 9.283, 11.966], [4.055, 0.369, 11.98], [12.131, 10.716, 0.389], [7.885, 11.216, 15.001], [8.473, 2.55, 5.265], [11.065, 3.634, 9.539], [2.302, 4.937, 3.257], [13.169, 7.566, 13.242], [9.481, 7.568, 0.646], [2.79, 2.979, 11.964], [3.158, 2.956, 9.097], [12.638, 14.981, 9.05], [9.131, 3.603, 11.792], [9.009, 7.225, 10.143], [0.347, 1.629, 6.417], [8.546, 9.023, 12.367], [3.608, 3.045, 0.823], [8.988, 14.656, 12.502], [4.611, 0.303, 0.776]], "Te": [[11.67, 9.27, 8.357], [14.206, 12.611, 9.19], [2.696, 11.848, 10.923], [6.624, 13.027, 12.446], [7.209, 8.472, 8.356], [5.485, 11.851, 1.267], [8.212, 0.064, 1.885], [9.541, 11.292, 5.554], [14.322, 12.192, 14.43], [1.844, 11.138, 2.502], [4.592, 8.732, 12.696], [12.695, 5.827, 10.439], [13.112, 0.403, 1.17], [1.029, 2.363, 15.162], [15.157, 2.478, 3.722], [14.827, 15.094, 12.277], [13.535, 8.219, 0.758], [11.714, 7.839, 4.302], [0.126, 6.483, 4.379], [3.905, 3.979, 5.366], [3.928, 5.962, 9.135], [7.076, 5.298, 10.796], [9.062, 15.074, 5.89], [10.768, 12.813, 11.372], [1.643, 0.306, 9.399], [3.703, 11.542, 7.45], [2.27, 6.403, 14.568], [12.524, 4.676, 1.703], [12.811, 11.762, 3.053], [3.574, 8.454, 5.716], [7.541, 6.809, 4.422], [9.08, 10.008, 2.234], [12.22, 2.767, 12.905], [0.352, 8.097, 8.469], [6.666, 7.447, 0.415], [2.601, 14.419, 14.225], [10.069, 5.573, 13.596], [9.902, 13.148, 15.158], [11.405, 9.697, 12.444], [7.543, 3.93, 1.492], [10.148, 5.199, 7.372], [5.707, 1.787, 9.305], [3.455, 7.658, 3.056], [2.614, 0.125, 2.93], [15.06, 4.025, 7.81], [8.959, 0.742, 9.798], [6.201, 1.619, 13.39], [0.122, 13.376, 5.454], [4.739, 0.104, 6.302], [12.818, 0.925, 6.471]]}}, "structure_as_vasp_had_left_it": {"cubic_cell_side_angstrom": 15.207, "positions_angstrom": {"Sb": [[13.132, 11.592, 6.882], [6.218, 13.174, 3.642], [4.837, 4.217, 13.665], [6.47, 1.975, 3.288], [10.062, 13.644, 8.707], [14.09, 2.149, 10.737], [6.376, 8.836, 2.833], [2.19, 7.291, 11.854], [6.732, 11.34, 5.817], [1.002, 10.059, 14.537], [5.682, 6.024, 6.828], [7.538, 11.106, 10.506], [9.701, 8.626, 6.275], [15.091, 4.819, 14.256], [11.286, 2.142, 2.369], [3.496, 13.189, 4.644], [14.672, 9.681, 3.582], [4.854, 9.934, 10.071], [6.869, 13.838, 7.366], [0.427, 4.578, 11.404], [12.974, 6.822, 7.712], [13.361, 4.438, 4.471], [3.456, 11.567, 13.639], [1.852, 6.158, 6.97], [12.295, 0.061, 13.639], [3.981, 13.845, 8.988], [9.34, 2.123, 0.255], [0.082, 13.336, 2.512], [0.499, 10.531, 6.218], [9.963, 5.874, 3.079], [7.447, 3.756, 7.816], [0.048, 9.273, 11.947], [4.095, 0.402, 11.926], [12.13, 10.702, 0.388], [7.904, 11.189, 15.027], [8.458, 2.577, 5.293], [11.082, 3.655, 9.55], [2.344, 4.887, 3.222], [13.183, 7.549, 13.247], [9.532, 7.564, 0.69], [2.829, 3.01, 11.961], [3.138, 3.005, 9.081], [12.573, 15.001, 9.075], [9.144, 3.625, 11.808], [9.027, 7.228, 10.151], [0.298, 1.571, 6.447], [8.561, 9.02, 12.384], [3.637, 3.011, 0.816], [8.99, 14.651, 12.558], [4.635, 0.261, 0.725]], "Te": [[11.64, 9.307, 8.365], [14.198, 12.662, 9.219], [2.683, 11.831, 10.906], [6.625, 13.002, 12.501], [7.225, 8.493, 8.362], [5.482, 11.799, 1.272], [8.195, 0.07, 1.921], [9.564, 11.391, 5.574], [14.332, 12.189, 14.443], [1.8, 11.071, 2.517], [4.614, 8.719, 12.696], [12.741, 5.842, 10.425], [13.135, 0.402, 1.154], [1.023, 2.367, 15.188], [15.191, 2.406, 3.729], [14.793, 15.083, 12.281], [13.581, 8.221, 0.767], [11.761, 7.828, 4.385], [0.144, 6.449, 4.302], [3.929, 3.986, 5.374], [3.891, 6.004, 9.124], [7.068, 5.313, 10.805], [9.034, 15.097, 5.928], [10.769, 12.811, 11.397], [1.656, 0.339, 9.471], [3.723, 11.522, 7.434], [2.27, 6.393, 14.579], [12.538, 4.645, 1.707], [12.778, 11.763, 3.067], [3.552, 8.451, 5.66], [7.541, 6.741, 4.427], [9.094, 9.996, 2.287], [12.233, 2.798, 12.885], [0.326, 8.145, 8.39], [6.714, 7.444, 0.409], [2.613, 14.425, 14.159], [10.086, 5.624, 13.594], [9.912, 13.141, 0.006], [11.426, 9.698, 12.448], [7.591, 3.951, 1.522], [10.172, 5.224, 7.366], [5.693, 1.809, 9.244], [3.469, 7.618, 3.001], [2.61, 0.076, 2.863], [14.993, 4.034, 7.74], [8.928, 0.77, 9.866], [6.25, 1.64, 13.38], [0.124, 13.396, 5.427], [4.688, 0.1, 6.253], [12.75, 0.917, 6.475]]}}, "notes_on_the_results": {"why_null": "Values of youngs_modulus_gpa, bulk_modulus_gpa and shear_modulus_gpa that aren't known to be sound are left out."}, "run_times": ["melt and quench on a learned NEP in LAMMPS, and an anneal on PET-MAD-S 1.6, 6 runs (100 atoms): 1,160 to 1,489 s each on 4 vCPUs (AMD EPYC).", "r²SCAN+rVV10 relaxation in our DFT code, 5 runs (100 atoms): 143 to 884 s each on 8 vCPUs (AMD EPYC, Intel Xeon).", "r²SCAN optical spectrum and HSE06 levels in our DFT code, 5 runs (100 atoms): 145 to 417 s each on 16 vCPUs (AMD EPYC, Intel Xeon)."]}